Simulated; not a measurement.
{"property": "adsorption energy", "adsorbate": "NO", "adsorbate_name": "nitric oxide", "adsorbate_formula": "NO", "surface": "a free sheet of graphene", "series": ["Adsorption of light diatomic gases on a free sheet of graphene, changing the molecule", "Adsorption of NO on layered materials, changing the material"], "definition": "The energy of the slab with one adsorbate, less those of the relaxed clean slab and the free adsorbate, so that a negative one means binding. It has no zero-point, thermal or spin–orbit term.", "method": "Plane-wave PAW DFT, with a dipole correction and Gaussian smearing of 0.2 eV, extrapolated to none. r²SCAN+rVV10 relaxed the slabs at a cutoff of 570 eV with a shifted 3×3 mesh. rev-vdW-DF2 and RPBE-D3 are self-consistent single points on those structures, at 510 eV. D3 is the dftd3 library's, with zero damping for RPBE. The free adsorbate is in a box, at Γ with 0.01 eV of smearing. The DFT code's cutoffs are the middle of a smooth edge, and its single points have its search for lower electronic states. Its runs with the adsorbate are spin-polarised, with a free moment.", "slab": "The sheet has the bulk crystal's lattice, and one atom is held so that it can't drift. Its cell has 50 C, and one adsorbate on one side, which is 0.77 per nm².", "search": "The learned potential PET-MAD with D3 and another learned potential proposed poses from 208 starts and 24 further moves. DFT took a few steps in 8 trials, and went on to relax 5. The search was for the whole molecule, and didn't look for its reactions, whose products may lie much lower. Starts were put in contact, so a barrier may lie between the gas and a structure here.", "known_errors": "Against 9 measured energies of hydrocarbons, N₂ and CO on graphite or graphene, r²SCAN+rVV10 passed our check. It missed them by 0.01 eV on average (3% of their mean), and changes between like cases by 0.02 eV (7%). The other methods' errors in the energies were 6% in rev-vdW-DF2 and 6% in RPBE-D3. None of those adsorbates was a radical or a reactive fragment, so this case counts as unchecked. In 76 adsorptions of molecules on silicon and, less often, its oxide and nitride, mostly weak ones, the mean differences from our values corrected to CCSD(T) were 8% (0.05 eV) for r²SCAN+rVV10, 10% for rev-vdW-DF2, 12% for ωB97M-V, 15% for RPBE-D3 and 17% for HSE06-D3. In 70 random cases, two searches that were at least as thorough as this one differed by over 0.05 eV in five (by up to 1.2 eV, or about 50%), and in a sixth only one of them found a minimum with the molecule whole. So a lower structure is missed in a few per cent or more. In 25 cases, 1.3 to 2 times the area moved the energy by 0.02 eV on average (1%), and 0.19 at most. In 27 cases on nine crystalline faces, a slab half as thick again moved it by 0.01 eV on average (1%) and 0.08 at most, but on rutile TiO₂(110) the thickness moved it by up to 0.3 eV (12%).", "adsorption_energy_eV": {"r²SCAN+rVV10": -0.16, "rev-vdW-DF2": -0.14, "RPBE-D3": -0.12}, "agreement": "The 3 functionals agree on the sign. They span 0.04 eV, or 25% of r²SCAN+rVV10's value.", "in_r²SCAN+rVV10": {"geometry": {"about": "A bond here is a distance within 0.4 Å of the sum of two covalent radii, or 0.3 Å with H.", "binding": "No atom of it is within bonding distance of the surface, and it has no ordinary hydrogen bond.", "pair_that_comes_nearest_to_a_bond_ang": {"adsorbate N to surface C": 2.94}, "height_of_its_lowest_N_over_the_outermost_C_ang": 2.87, "its_most_changed_bonds_free_and_adsorbed_ang": {"N–O": [[1.146, 1.149]]}, "largest_move_in_the_slab_but_for_H_ang": {"C": 0.03}, "shortest_distance_to_its_periodic_images_ang": 11.26}, "parts_of_the_energy_eV": {"straining_the_slab": 0.0, "straining_the_adsorbate": 0.0, "joining_the_two_in_those_shapes": -0.16}, "rVV10's_term_within_the_whole_eV": -0.09, "bader_charges_e": {"net_on_the_adsorbate's_atoms": -0.03}, "dipole_of_the_free_adsorbate_debye": 0.18, "work_function_clean_and_covered_eV": [4.27, 4.32], "moments_muB": {"free_adsorbate": 1.0, "clean_slab": 0.0, "slab_with_the_adsorbate": 1.0, "of_which_on_the_adsorbate_by_hirshfeld": 0.99}, "vibrations": {"about": "Harmonic and unscaled. The slab is fixed. Modes against the surface are rough, and those under 100 cm⁻¹ aren't listed.", "free_per_cm": [1957], "adsorbed_per_cm": [1910, 141], "change_of_zero_point_energy_on_adsorption_eV": 0.01}, "structure": {"about": "In Å, from the slab's nearest atom, with z along the outward normal.", "cell_ang": [[12.274, 0.0, 0.0], [-6.137, 10.629, 0.0], [0.0, 0.0, 17.0]], "adsorbate": ["N 0.45 -0.34 2.88", "O 1.47 -0.85 3.01"], "nearest_atoms_of_the_slab": ["C 0.00 0.00 0.00", "C 0.00 -1.42 0.00", "C 1.23 0.71 0.00", "C 2.45 -1.42 0.00", "C 2.45 0.00 0.00", "C 1.23 -2.13 0.00", "C -1.23 0.71 0.01", "C -1.23 -2.13 0.01", "C 1.23 2.13 0.01", "C 3.68 -2.13 0.01"]}}, "orbital_levels_from_the_vacuum_eV": {"about": "An empty level within 1.2 eV of the vacuum is left out.", "r²SCAN+rVV10": {"free_adsorbate": {"highest_filled": -4.91, "lowest_empty": -3.91}}}, "runs_below": "They are those on the slab with its adsorbate, and any that ran out of memory. The references' had like inputs, and are left out with their warnings. The first steps were stopped after six on purpose, which the DFT code can call a failure.", "run_times": ["relaxations with a learned potential, and not DFT (52 atoms): 7 s on one shared H100.", "search for poses with the learned potential PET-MAD-S 1.6.0 and D3 (52 atoms): 675 s on 16 vCPUs (AMD EPYC).", "r²SCAN+rVV10 first steps from several poses in the DFT code, 2 runs (52 atoms): 482 to 1,362 s each on 8 vCPUs (AMD EPYC, Intel Xeon).", "r²SCAN+rVV10 relaxation, 4 runs (52 atoms): 87 to 2,352 s each on 8 vCPUs (AMD EPYC, Intel Xeon).", "r²SCAN+rVV10 forces at displaced structures, for vibrations, in the DFT code (52 atoms): 1,801 s on 8 vCPUs (Intel Xeon).", "r²SCAN+rVV10 single point, 2 runs (52 atoms): 432 to 572 s each on 8 vCPUs (Intel Xeon).", "rev-vdW-DF2 and RPBE single points (52 atoms): 220 s on 8 vCPUs (AMD EPYC)."]}